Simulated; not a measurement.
{"formula": "ThPt2Ge2", "space_group": "P4/nmm", "property": "Bader charges", "method": {"name": "r²SCAN, with Bader's analysis of the density", "program": "our DFT code", "known_error": "In our tests on over 100 crystals, our DFT code's and VASP's mean charges of an element differed by 0.01 e in the median, and by about 0.3 e at most, in perchlorates, where our DFT code's match a calculation with all the electrons."}, "notes": ["Sites are numbered by element in the order of the structure's list, and are given only where an element's atoms differ by 0.05 e or more.", "A Bader charge is not an oxidation state: in a salt it's usually smaller, and in an alloy it also counts how the atoms share the space.", "Our own script averages the atoms' charges, and gives any maximum of the density on a bond between two like atoms of a non-metal or metalloid to those atoms.", "Electrons between the atoms, as in an electride, count as an atom's unless the density has a maximum there.", "The values leave out spin–orbit coupling."], "values": {"mean_charges_e": {"Th": 1.96, "Pt": -1.22, "Ge": 0.24}, "charges_of_unlike_sites_e": {"Pt1": -1.07, "Pt2": -1.38}, "mean_basin_volumes_Å3": {"Th": 21.9, "Pt": 21.9, "Ge": 14.8}}, "structure": {"origin_choice": 2, "cell": {"a": 4.38, "c": 9.932}, "sites": [["Th", "2c", 0.25, 0.25, 0.2457], ["Pt", "2a", 0.75, 0.25, 0], ["Pt", "2c", 0.25, 0.25, 0.6213], ["Ge", "2b", 0.75, 0.25, 0.5], ["Ge", "2c", 0.25, 0.25, 0.8684]], "relaxed_in": "r²SCAN", "starting_structure": "a calculated one from the Materials Project"}, "ground_state": {"method": "r²SCAN", "program": "our DFT code", "energy_above_hull_meV_per_atom": 0, "magnetic_order": "none"}, "run_times": {"this_property": ["Our DFT code, r²SCAN single point with Bader charges (10 atoms, 486 k-points): 37 s on 4 vCPUs (AMD EPYC)."]}}